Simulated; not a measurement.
{"material": "amorphous SiO₂/largely crystalline HfO₂ with an oxide layer of 75% Dy and 25% Al", "family": "dipole layers between amorphous silica and largely crystalline hafnia", "design": {"dopant": "Dy", "codopant": "Al", "share": 25}, "added_cations_1e14_per_cm2": {"Al": 1.81, "Dy": 5.44}, "method": "Learned potentials made this structure. NEP89 quenched the two films, and PET-MAD relaxed them, and then, with every mass set to 25 u, melted the middle of the stack at 5000 K, held it at 3200 K for 4.5 ps, cooled it to 1400 K in 9 ps and then to 100 K, and relaxed it. r²SCAN in our DFT code at 500 eV (PAW, Γ point, dipole correction) then relaxed it for up to 12 steps, towards 0.12 eV/Å. Atoms tagged 0 stayed where the potentials put them, and those tagged 2 moved as one body. The undoped stacks' and crystalline oxides' values were calculated beforehand in our DFT code, with the same PAW files. A threshold shift is the vacuum step of a blank, which is the same stack with a layer of HfO₂, less this stack's. The learned potential is poor for open 4f shells, so it melted Y in place of Dy, and only the DFT relaxation tells the two apart. There Dy is trivalent, with its 4f electrons held in the core, so their levels are left out of the gap.", "check_against_measurements": "This method missed its check: for six elements, differences between mean shifts were 0.32 V off, where 0.25 was allowed and predicting no change gives 0.44. That supports a large change's direction, and not its size. The other quantities are unchecked. Measured with Al alone, in other stacks: +40 mV for each 10¹⁴/cm² (Suarez-Segovia et al., IEEE Electron Device Letters), and +0.12 V for 0.56 nm of its oxide (Zheng et al., IEEE Transactions on Electron Devices, 2022). Measured with Dy alone, in other stacks: about −0.25 V from a 1 nm cap, of which an unknown share reached the interface (Van Elshocht et al., Journal of Vacuum Science and Technology B 27, 209, 2009).", "limits": "There is no silicon channel, gate metal or fixed charge, and the layer was put at the interface by hand. The potentials have no explicit long-range electrostatics. PET-MAD's energies favour large dipoles more than r²SCAN's do, so it probably exaggerates differences between layers. The slab's free faces can set its gap. The melt's height is fixed by an assumed volume for each oxide, which the added thickness mostly repeats.", "note": "This is one small glass. Its step scatters from glass to glass by 0.6 to 1.2 V, depending on the layer, so only the mean of many is a prediction. A state's shares are as our DFT code divides it among the atoms, and another division would give other shares.", "caution": "Some of these results are doubtful; see the notes after them.", "zero_of_the_shifts": "The blank only adds HfO₂ to HfO₂, which should shift nothing, yet its vacuum step lies 0.26 ± 0.05 V from that of the stack with no layer, for an unknown cause. So the zero of these shifts is unsure by about that much, and those from the blank were mostly more negative than the measured ones.", "threshold_shift_of_all_cells_V": {"mean": -0.287, "standard_error": 0.082, "cells": 128, "mean_from_the_stack_with_no_layer": -0.023}, "r2SCAN": {"vacuum_step_hafnia_less_silica_eV": -1.141, "slab_gap_eV": 4.354, "highest_filled_state_shares": {"O": 0.95, "Si": 0.01, "Hf": 0.02, "Dy": 0.01, "Al": 0.0}, "lowest_empty_state_shares": {"O": 0.5, "Si": 0.0, "Hf": 0.48, "Dy": 0.02, "Al": 0.0}, "threshold_shift_V": -0.635, "largest_force_left_eV_per_angstrom": 0.216, "dopants": {"Al": {"effective_coordination_number": 3.96, "oxygen_bond_angstrom": 1.778, "share_of_its_oxygens_on_Si": 0.62, "share_of_its_oxygens_on_Hf": 0.5}, "Dy": {"effective_coordination_number": 5.74, "oxygen_bond_angstrom": 2.301, "share_of_its_oxygens_on_Si": 0.54, "share_of_its_oxygens_on_Hf": 0.61}}, "Si_O_Si_bridges": 40, "oxygens_on_one_Si": 17, "O_O_bonds": 0}, "structure_from_the_learned_potentials": {"cell_angstrom": [10.5, 10.5, 30.0], "elements": "O O Si O Si Si Si O O O O Si O O O O O O O Si O Si O Si O Si Si O O Si O Si O O O O O Si O O Si O Si Si O O Si O O O O Si Si O O O Si O Si O O O O O O O O Si O Si Si O O O O O Hf O O Hf Hf Hf O O Hf O O O O O Hf O O Hf Hf Hf Hf O O O O O Hf O Hf O O O Hf O O O O O O O Hf Hf Hf Hf Hf O Hf Hf O O O O O O Hf O O Hf O O O Hf O O Hf O O O O O Dy O O O Al O Dy O Dy O O O Al Dy Dy O Dy O", "tags": "10101110010010010110101010010010010000111011101000000100111001110110001011212111111121122221121212111121122121122222111111212111111121111221111111111111111111111111", "positions_angstrom": [[3.512, 1.442, 10.362], [4.858, 1.587, 7.95], [4.947, 6.793, 9.881], [4.294, 5.002, 7.028], [0.18, 4.836, 14.147], [2.739, 2.11, 11.642], [2.238, 7.026, 13.962], [9.667, 4.363, 6.433], [8.791, 8.791, 8.576], [1.253, 1.311, 11.606], [9.619, 6.216, 8.096], [8.195, 3.984, 7.054], [4.268, 5.711, 10.867], [8.882, 0.385, 5.482], [7.023, 5.058, 6.697], [0.273, 5.614, 12.655], [2.601, 3.229, 6.217], [3.437, 1.572, 12.98], [7.466, 2.886, 11.006], [2.325, 1.642, 6.318], [8.192, 0.209, 17.721], [7.65, 1.052, 6.327], [8.506, 9.919, 14.086], [9.894, 7.629, 8.833], [9.343, 1.068, 12.432], [5.708, 5.776, 7.285], [1.197, 8.036, 6.557], [8.71, 7.173, 12.61], [0.794, 8.129, 8.154], [0.125, 5.529, 7.002], [5.688, 7.897, 10.869], [8.999, 10.402, 8.582], [2.305, 1.253, 7.921], [9.746, 3.472, 13.537], [0.942, 1.291, 5.575], [7.701, 0.554, 7.879], [5.988, 5.991, 8.873], [3.509, 1.893, 8.828], [7.068, 9.972, 11.894], [6.53, 8.076, 13.605], [3.838, 4.826, 12.178], [0.524, 9.231, 5.704], [5.959, 8.806, 12.197], [7.92, 0.431, 12.941], [3.796, 0.078, 15.22], [8.339, 3.732, 8.65], [6.69, 0.555, 17.178], [3.242, 3.494, 8.837], [4.696, 9.592, 7.394], [5.389, 7.23, 6.624], [7.774, 2.646, 6.274], [4.857, 0.524, 6.692], [4.173, 8.086, 7.301], [8.728, 5.085, 11.065], [3.883, 7.493, 8.795], [3.593, 0.827, 5.709], [8.611, 3.646, 10.221], [6.988, 1.621, 13.5], [9.676, 6.324, 11.669], [1.544, 5.079, 7.662], [6.196, 0.616, 5.794], [10.054, 2.888, 10.441], [2.718, 3.72, 11.666], [10.143, 7.237, 10.403], [0.556, 6.672, 5.936], [9.519, 0.351, 10.049], [1.258, 3.688, 14.845], [10.387, 0.167, 6.062], [2.803, 8.039, 6.441], [2.924, 4.26, 7.432], [10.176, 1.417, 11.084], [10.269, 0.291, 7.672], [4.961, 2.708, 21.045], [8.368, 0.929, 21.707], [5.982, 4.419, 22.695], [2.812, 1.009, 19.912], [1.707, 6.165, 23.672], [4.937, 6.167, 21.211], [4.605, 9.333, 12.925], [1.675, 6.036, 19.746], [10.086, 6.558, 16.776], [8.706, 0.805, 19.681], [3.916, 2.579, 16.29], [8.365, 7.909, 21.742], [9.392, 0.916, 23.449], [7.404, 2.603, 19.909], [7.452, 9.603, 20.11], [5.98, 0.918, 22.702], [8.178, 2.666, 23.796], [3.036, 7.917, 23.633], [6.87, 6.171, 22.076], [4.914, 9.689, 21.042], [9.38, 2.015, 15.84], [1.707, 9.662, 23.675], [3.883, 7.912, 21.818], [6.87, 2.667, 22.077], [1.581, 2.735, 19.745], [8.176, 6.16, 23.792], [3.261, 7.858, 14.942], [2.99, 4.348, 19.899], [9.24, 7.911, 15.432], [0.19, 7.417, 19.709], [9.394, 4.417, 23.437], [9.463, 5.194, 15.26], [8.263, 3.644, 16.314], [3.032, 0.914, 23.623], [10.455, 2.658, 22.733], [2.929, 8.109, 19.765], [6.87, 9.668, 22.08], [8.399, 4.262, 21.692], [10.036, 2.31, 19.569], [8.176, 9.662, 23.802], [10.454, 6.164, 22.736], [10.454, 9.662, 22.745], [5.98, 7.918, 22.703], [0.667, 4.412, 24.509], [3.974, 4.427, 21.774], [3.8, 0.941, 21.739], [4.522, 9.428, 19.038], [8.827, 4.229, 19.587], [6.242, 6.344, 17.722], [7.719, 6.09, 20.12], [9.392, 7.917, 23.445], [1.26, 9.248, 18.765], [3.034, 4.418, 23.621], [2.482, 6.234, 21.769], [6.281, 10.04, 16.018], [2.604, 9.66, 21.912], [10.023, 9.804, 19.701], [4.66, 5.043, 17.672], [5.071, 8.722, 15.039], [3.094, 9.81, 17.694], [0.667, 0.917, 24.518], [8.726, 7.961, 19.707], [8.378, 7.175, 17.858], [5.838, 7.197, 16.051], [1.986, 2.797, 17.811], [1.706, 2.663, 23.67], [0.666, 7.911, 24.517], [5.625, 7.894, 18.767], [2.518, 1.005, 16.64], [6.89, 4.0, 14.98], [9.562, 4.691, 17.713], [2.465, 2.683, 21.805], [6.694, 2.123, 16.757], [5.576, 0.593, 18.396], [2.698, 4.536, 16.582], [0.37, 4.589, 20.134], [1.122, 0.808, 14.942], [1.51, 5.94, 17.753], [0.115, 2.304, 14.623], [5.066, 4.03, 12.894], [9.777, 10.09, 16.142], [1.557, 8.175, 13.078], [2.524, 10.078, 13.502], [0.813, 0.39, 17.611], [3.147, 5.862, 13.229], [0.455, 8.401, 17.206], [8.326, 8.128, 13.988], [7.472, 3.885, 12.902], [5.423, 3.081, 18.442], [7.172, 4.398, 18.017], [5.088, 2.209, 14.48], [1.219, 6.14, 14.95]]}, "structure_after_r2SCAN": {"cell_angstrom": [10.5, 10.5, 30.0], "elements": "O O Si O Si Si Si O O O O Si O O O O O O O Si O Si O Si O Si Si O O Si O Si O O O O O Si O O Si O Si Si O O Si O O O O Si Si O O O Si O Si O O O O O O O O Si O Si Si O O O O O Hf O O Hf Hf Hf O O Hf O O O O O Hf O O Hf Hf Hf Hf O O O O O Hf O Hf O O O Hf O O O O O O O Hf Hf Hf Hf Hf O Hf Hf O O O O O O Hf O O Hf O O O Hf O O Hf O O O O O Dy O O O Al O Dy O Dy O O O Al Dy Dy O Dy O", "tags": "10101110010010010110101010010010010000111011101000000100111001110110001011212111111121122221121212111121122121122222111111212111111121111221111111111111111111111111", "positions_angstrom": [[3.377, 1.415, 10.358], [4.858, 1.587, 7.95], [4.888, 6.748, 9.849], [4.294, 5.002, 7.028], [-0.304, 4.783, 14.084], [2.546, 2.085, 11.603], [1.829, 6.888, 13.877], [9.667, 4.363, 6.433], [8.791, 8.791, 8.576], [1.037, 1.282, 11.609], [9.619, 6.216, 8.096], [8.195, 3.984, 7.054], [4.151, 5.641, 10.747], [8.882, 0.385, 5.482], [7.023, 5.058, 6.697], [-0.131, 5.572, 12.607], [2.601, 3.229, 6.217], [3.176, 1.584, 12.982], [7.234, 2.908, 10.921], [2.325, 1.642, 6.318], [7.425, 0.126, 17.524], [7.65, 1.052, 6.327], [8.04, 9.954, 13.986], [9.894, 7.629, 8.833], [9.044, 1.095, 12.45], [5.708, 5.776, 7.285], [1.197, 8.036, 6.557], [8.395, 7.282, 12.471], [0.794, 8.129, 8.154], [0.125, 5.529, 7.002], [5.529, 7.888, 10.82], [8.999, 10.402, 8.582], [2.305, 1.253, 7.921], [9.141, 3.527, 13.447], [0.942, 1.291, 5.575], [7.701, 0.554, 7.879], [5.988, 5.991, 8.873], [3.509, 1.893, 8.828], [6.614, 10.093, 11.832], [6.123, 8.076, 13.469], [3.5, 4.83, 12.008], [0.524, 9.231, 5.704], [5.563, 8.86, 12.117], [7.51, 0.518, 12.871], [2.997, -0.27, 15.17], [8.339, 3.732, 8.65], [5.968, 0.497, 16.9], [3.242, 3.494, 8.837], [4.696, 9.592, 7.394], [5.389, 7.23, 6.624], [7.774, 2.646, 6.274], [4.857, 0.524, 6.692], [4.173, 8.086, 7.301], [8.409, 5.172, 10.963], [3.883, 7.493, 8.795], [3.593, 0.827, 5.709], [8.428, 3.683, 10.232], [6.625, 1.754, 13.386], [9.374, 6.37, 11.611], [1.544, 5.079, 7.662], [6.196, 0.616, 5.794], [9.859, 2.944, 10.561], [2.431, 3.684, 11.493], [10.044, 7.243, 10.406], [0.556, 6.672, 5.936], [9.412, 0.368, 10.066], [0.672, 3.519, 14.697], [10.387, 0.167, 6.062], [2.803, 8.039, 6.441], [2.924, 4.26, 7.432], [9.952, 1.45, 11.132], [10.269, 0.291, 7.672], [3.888, 2.575, 20.856], [7.313, 0.819, 21.523], [4.915, 4.328, 22.504], [1.488, 0.845, 19.835], [0.64, 6.074, 23.48], [3.894, 6.077, 21.031], [4.116, 9.239, 12.775], [0.715, 5.996, 19.604], [9.352, 6.609, 16.788], [7.707, 0.734, 19.515], [3.282, 2.441, 16.17], [7.281, 7.827, 21.555], [8.325, 0.825, 23.258], [6.389, 2.518, 19.766], [6.366, 9.532, 19.885], [4.913, 0.827, 22.511], [7.111, 2.575, 23.605], [1.97, 7.826, 23.442], [5.803, 6.08, 21.885], [3.869, 9.631, 20.864], [8.761, 1.977, 15.68], [0.64, 9.571, 23.484], [2.84, 7.82, 21.631], [5.803, 2.576, 21.886], [0.576, 2.703, 19.497], [7.109, 6.07, 23.601], [2.904, 7.434, 14.964], [1.998, 4.3, 19.722], [8.709, 7.899, 15.326], [-0.833, 7.248, 19.678], [8.327, 4.326, 23.245], [9.014, 5.179, 15.226], [7.721, 3.628, 16.177], [1.966, 0.823, 23.431], [9.388, 2.567, 22.542], [2.027, 8.029, 19.616], [5.803, 9.577, 21.889], [7.332, 4.214, 21.509], [9.008, 2.261, 19.285], [7.108, 9.571, 23.611], [9.388, 6.073, 22.545], [9.387, 9.571, 22.554], [4.912, 7.827, 22.512], [-0.4, 4.32, 24.318], [2.923, 4.325, 21.586], [2.69, 0.857, 21.553], [3.844, 9.308, 18.861], [7.876, 4.163, 19.455], [5.551, 6.204, 17.532], [6.676, 6.022, 19.879], [8.325, 7.826, 23.254], [0.507, 9.463, 18.832], [1.968, 4.327, 23.43], [1.455, 6.146, 21.607], [5.63, 10.065, 15.664], [1.514, 9.551, 21.712], [9.061, 9.772, 19.598], [3.941, 4.93, 17.414], [4.525, 8.568, 14.849], [2.343, 9.876, 17.721], [-0.4, 0.826, 24.327], [7.801, 7.917, 19.561], [7.561, 7.179, 17.714], [5.439, 7.118, 15.857], [1.256, 2.751, 17.643], [0.639, 2.572, 23.478], [-0.401, 7.82, 24.326], [4.711, 7.684, 18.502], [1.841, 0.919, 16.446], [6.363, 4.072, 14.863], [8.74, 4.743, 17.644], [1.411, 2.614, 21.614], [6.012, 2.07, 16.487], [4.823, 0.487, 18.085], [1.96, 4.496, 16.462], [-0.583, 4.481, 20.003], [0.484, 0.736, 14.764], [0.695, 5.877, 17.615], [-0.54, 2.21, 14.409], [4.678, 4.064, 12.816], [9.148, 10.068, 16.074], [1.141, 8.136, 13.147], [1.968, 10.12, 13.321], [0.101, 0.432, 17.477], [2.69, 5.888, 12.897], [-0.307, 8.438, 17.318], [7.881, 8.166, 13.853], [7.004, 3.998, 12.757], [4.628, 2.96, 18.15], [6.424, 4.232, 17.819], [4.748, 2.401, 14.463], [0.847, 5.928, 14.808]]}, "notes_on_the_results": {"known_limit": "Where our DFT code holds a lanthanide's 4f shell in the core, it uses pslibrary's PAW files with an added f projector. That projector was set by agreement with VASP, so a repeat in VASP isn't wholly independent. "}, "run_times": ["melt and quench of 2 cells with the learned potential PET-MAD, 64 runs (164 atoms): 2,226 to 5,604 s each on 4 vCPUs (AMD EPYC, Intel Xeon).", "r²SCAN relaxation in our DFT code, 128 runs (164 atoms): 126 to 999 s each on 16 vCPUs (AMD EPYC, Intel Xeon).", "HSE06 single point in our DFT code, 4 runs (164 atoms): 630 to 1,630 s each on 16 vCPUs (AMD EPYC, Intel Xeon)."]}